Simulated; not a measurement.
{"formula": "AuSc3N2", "space_group": "P6_3/mmc", "property": "orbital make-up of the electronic states", "method": {"name": "r²SCAN, with Löwdin's projections of the states", "program": "our DFT code", "known_error": "In our tests on 61 crystals, our DFT code and VASP agreed within 0.05 eV on a centre and 1 point on a share nine times in ten, but another choice of orbitals often changes a share by 10 to 60% of itself, and typically moves a centre by 0.1 eV, or by 0.3 for an early metal's d and 0.7 for a metal's p."}, "notes": ["Our DFT code projects the states on free atoms' orbitals, made orthogonal by Löwdin's method, and our own script averages over energy, so counts and shares are approximate.", "A shell's centre is the mean energy of the middle 80% of its filled states, over all its element's atoms, and its marks are the means around their 10% and 90% points. Its count includes its share of the bonds, so a formally empty shell has one too.", "What a shell has below the lowest energy that is counted, as in the 2s bands of N, O and F, is left out, so its count can be short.", "Energies are from the Fermi level, and states are counted down to −12 eV. A shell may have gaps between its marks, so its centre is a mean and needn't be a level. Weight in a distant band can pull a mark far out, and the centre too.", "Densities of states are of both spins, and are converged to about 5%, except beside narrow peaks and in dips. Those at the Fermi level are averaged over about 0.1 eV, so beside a steep edge they take in its tail.", "The rest of the states lies in shells that aren't named, such as most elements' outer s, or in no orbital, as between the atoms. Most metals' empty p shells aren't projected on, so their neighbours' counts and shares take in part of that weight.", "The d shell of Sc is wide enough to take in part of the neighbours' states, so its weight in the filled states and at the Fermi level can be too high.", "These states are calculated without spin–orbit coupling, which would split Au 5d."], "caution": "The crystal's structure or ground state is in some doubt; see the notes after the results.", "values": {"filled_shells": {"Au 5d": {"electrons_per_atom": 9.6, "centre_eV": -4.76, "lower_mark_eV": -5.6, "upper_mark_eV": -3.5}, "Sc 3d": {"electrons_per_atom": 1.6, "centre_eV": -3.17, "lower_mark_eV": -5.4, "upper_mark_eV": -0.3}, "N 2p": {"electrons_per_atom": 4.3, "centre_eV": -3.98, "lower_mark_eV": -5.3, "upper_mark_eV": -3.1}}, "states_at_the_fermi_level_per_eV_per_atom": 0.42, "mean_states_per_eV_per_atom_in_ranges_from_the_fermi_level": {"−1.5 to 0 eV": 0.27, "−0.3 to 0 eV": 0.42, "0 to 0.3 eV": 0.42, "0 to 1.5 eV": 0.42}, "shares_at_the_fermi_level_percent": {"Sc 3d": 68, "N 2p": 4, "Au 5d": 3, "the rest": 25}, "states_at_the_fermi_level_per_eV_per_atom_of_its_element": {"Au 5d": 0.064, "Sc 3d": 0.57, "N 2p": 0.052}}, "structure": {"cell": {"a": 3.212, "c": 19.154}, "sites": [["Au", "2b", 0, 0, 0.25], ["Sc", "2a", 0, 0, 0], ["Sc", "4f", "1/3", "2/3", 0.1316], ["N", "4f", "1/3", "2/3", 0.5694]], "relaxed_in": "r²SCAN", "starting_structure": "a calculated one from the Open Quantum Materials Database"}, "ground_state": {"method": "r²SCAN", "program": "our DFT code", "energy_above_hull_meV_per_atom": 116, "magnetic_order": "ferromagnetic", "kind_of_order_is_decided_in_this_method": false}, "notes_on_the_results": {"notes": ["Within 1.5 eV of the Fermi level the density of states, per eV and atom and averaged over about 0.1 eV, is highest (0.65) at the upper end of that range. Within 1.5 eV of the Fermi level it is lowest (0.087) at the lower end of that range.", "The remaining notes are on the crystal's structure and ground state.", "The magnetic order is undecided, since a rougher run with opposed spins, which are slight within the atomic spheres, ended near or below parallel spins and wasn't followed up. DFT often gives a metal weak moments that the real one lacks, so this one's may not be real."]}, "run_times": {"this_property": ["Our DFT code, r²SCAN single point with density of states, 2 runs (12 atoms, 2,304-point k-mesh for the density of states, spin-polarised): 33 s (507 k-points) and 78 s (1,083 k-points) on 16 vCPUs (Intel Xeon)."]}}